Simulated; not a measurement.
{"formula": "K3Np2PuS6", "space_group": "C2/m", "property": "Bader charges", "method": {"name": "r²SCAN+rVV10, with Bader's analysis of the density", "program": "our DFT code", "known_error": "In our tests on over 100 crystals, our DFT code's and VASP's mean charges of an element differed by 0.01 e in the median, and by about 0.3 e at most, in perchlorates, where our DFT code's match a calculation with all the electrons."}, "notes": ["A Bader charge is not an oxidation state: in a salt it's usually smaller, and in an alloy it also counts how the atoms share the space.", "Our own script averages the atoms' charges, and gives any maximum of the density on a bond between two like atoms of a non-metal or metalloid to those atoms.", "The values leave out spin–orbit coupling.", "The remaining notes are on the crystal's structure and ground state.", "A partly filled 5f shell has several states in r²SCAN, and a calculation can end in one that is up to 0.1 eV per atom above the lowest, with another gap and another ranking of the magnetic orders.", "The ground state's moments on neptunium and plutonium are the spins alone, without the orbital moments that spin–orbit coupling brings. The real moments on neptunium and plutonium, and their order, may be quite different, or they may vanish.", "r²SCAN puts the filled 5f levels of neptunium and plutonium too high and the empty ones too low, so the real gap may be much wider than r²SCAN's.", "With spin–orbit coupling a gap in r²SCAN+rVV10 is usually too narrow, so it needn't be nearer the real one than the gap without.", "r²SCAN+rVV10 can choose the wrong magnetic order, or give one to a crystal that really has none."], "caution": "The crystal's structure or ground state is in some doubt; see the notes after the results.", "structure": {"cell": {"a": 7.175, "b": 12.407, "c": 7.635, "beta": 108.3}, "sites": [["K", "2a", 0, 0, 0], ["K", "4g", 0, 0.3333, 0], ["Np", "4h", 0, 0.1665, 0.5], ["Pu", "2d", 0, 0.5, 0.5], ["S", "4i", 0.2358, 0, 0.7076], ["S", "8j", 0.2353, 0.3335, 0.7072]], "relaxed_in": "r²SCAN+rVV10", "starting_structure": "a calculated one from the Alexandria database"}, "values": {"mean_charges_e": {"K": 0.8, "Np": 1.89, "Pu": 1.78, "S": -1.33}, "mean_basin_volumes_Å3": {"K": 20.9, "Np": 21.2, "Pu": 21.0, "S": 32.7}}, "ground_state": {"method": "r²SCAN+rVV10", "program": "our DFT code", "energy_above_hull_meV_per_atom": 0, "magnetic_order": "ferromagnetic", "kind_of_order_is_decided_in_this_method": false}, "notes_on_the_results": {"notes": ["The remaining notes are on the crystal's structure and ground state.", "The magnetic order is undecided, since the lowest states are too close to rank with confidence."]}, "run_times": {"this_property": ["Our DFT code, r²SCAN+rVV10 single point with Bader charges (12 atoms, 162 k-points, spin-polarised): 7.3 min on 16 vCPUs (Intel Xeon)."]}}